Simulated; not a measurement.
{"formula": "Rh3GeBi2", "space_group": "Cmc2_1", "property": "plasma frequency and Fermi velocity", "method": {"name": "r²SCAN", "program": "The DFT code and BoltzTraP2 26.3.1", "known_error": "In our tests on 28 metals, its plasma frequencies missed the measured ones by 13% in the median and were mostly too high, most of all in the magnets Fe and FeSn, at 1.7 and 2.6 times the measured."}, "notes": ["BoltzTraP2 interpolated the bands from 407 irreducible k-points. The sums over the Fermi surface are at 300 K, without spin–orbit coupling. The plasma frequency is Drude's, unscreened. All electrons are taken to have one mean free path λ, which isn't calculated. Correlations that make electrons heavier are left out."], "values": {"plasma_frequency_eV": 2.72, "rms_fermi_velocity_1e5_m_per_s": 3.27, "resistivity_times_mean_free_path_1e-16_ohm_m2": 23.6, "lowest_plasma_frequency_eV": 2.44, "highest_plasma_frequency_eV": 3.2, "resistivity_times_mean_free_path_along_best_axis_1e-16_ohm_m2": 18.4, "resistivity_times_mean_free_path_along_worst_axis_1e-16_ohm_m2": 28.6}, "structure": {"cell": {"a": 11.694, "b": 6.775, "c": 5.755}, "sites": [["Rh", "4a", 0, 0.0428, 0], ["Rh", "8b", 0.126, 0.4603, 0.0275], ["Ge", "4a", 0, 0.301, 0.3113], ["Bi", "8b", 0.1729, 0.1708, 0.7126]], "relaxed_in": "r²SCAN", "starting_structure": "a calculated one from the Alexandria database"}, "ground_state": {"method": "r²SCAN", "program": "dft", "energy_above_hull_meV_per_atom": 35, "magnetic_order": "none"}, "notes_on_the_results": {"notes": ["The plasma frequency is 3.20 eV along a, 2.46 along b and 2.44 along c, with a root mean square of 2.72. On their own k-mesh, these sums have 0.50 states per eV and atom at the Fermi level.", "The resistivity times λ is 18.4 × 10⁻¹⁶ Ω m² along a, 26.6 along b and 28.6 along c, with a harmonic mean of 23.6."]}, "run_times": {"this_property": ["r²SCAN single point with band energies, 5 runs (12 atoms, 192 k-points): from 15 s (bands at 68 k-points) to 55 s (bands at 320 k-points) on 16 vCPUs (AMD EPYC), summing to 3.1 min.", "BoltzTraP2, band interpolation and Boltzmann transport, 3 runs (12 atoms, 6 bands): from 3 s (173 irreducible k-points) to 4 s (68 irreducible k-points) on 4 vCPUs (AMD EPYC), summing to 10 s.", "Together these used 50 vCPU-minutes."]}}